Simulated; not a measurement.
{"series": "Nb in the voids of amorphous alloys that are about half Co", "what_changes": "the other metal", "about": "These values are gathered from the members' own records, and the series may have further members that aren't given here. A pair of members is compared in the methods that have both. The methods disagree on it if two put it in opposite orders, each by more than any stated margin, and it's otherwise too close to tell if one is within that margin. Signs are counted likewise. A percentage is null where the mean size is within the margin. Agreement between methods doesn't show that they're right.", "quantities": [{"quantity": "the mean solution energy of an extra atom that was put into a void, against its element, in eV", "methods_and_checks": ["Plane-wave PAW DFT, on paths that a learned potential proposed, in cells of 100 to 120 atoms that learned potentials quenched. The other methods are single points on them, and PBEsol's and RPBE's are scaled to their own volumes. This missed its check. In 16 scored cases in glasses of metals alone, the main method's mean barrier was on average 48% from the measured activation energy of diffusion (Hahn et al., 1987; Dörner and Mehrer, 1991; Sharma et al., 1994; Faupel et al., 2003; Rigoni et al., 2024), and too low in all, where our mark was 20%. So these single hops' barriers and rates shouldn't be taken for those of long-range diffusion. Changes between guests in one glass were off by a mean of 0.18 eV, or 65% of their measured size, and 8 of the 8 over 0.3 eV had the right sign. Ag's mean barrier in CuZr was 32% over a doubtful measurement that we had set aside beforehand. No solution energy was checked. Sites differ, so in nitrides and carbides a case's mean solution energy has a standard error of about 0.24 eV (34% of its typical size), and its mean barrier one of 0.23 eV (18%). In other hosts those are 0.16 eV (26%) and 0.18 eV (16%)."], "members": [{"member": "amorphous Co₅₀Zr₅₀"}, {"member": "amorphous Co₅₀Ta₅₀"}, {"member": "amorphous Co₅₅W₄₅"}]}, {"quantity": "the mean barrier of the lowest single hop that was found from where it came to rest, in eV", "methods_and_checks": ["Plane-wave PAW DFT, on paths that a learned potential proposed, in cells of 100 to 120 atoms that learned potentials quenched. The other methods are single points on them, and PBEsol's and RPBE's are scaled to their own volumes. This missed its check. In 16 scored cases in glasses of metals alone, the main method's mean barrier was on average 48% from the measured activation energy of diffusion (Hahn et al., 1987; Dörner and Mehrer, 1991; Sharma et al., 1994; Faupel et al., 2003; Rigoni et al., 2024), and too low in all, where our mark was 20%. So these single hops' barriers and rates shouldn't be taken for those of long-range diffusion. Changes between guests in one glass were off by a mean of 0.18 eV, or 65% of their measured size, and 8 of the 8 over 0.3 eV had the right sign. Ag's mean barrier in CuZr was 32% over a doubtful measurement that we had set aside beforehand. No solution energy was checked. Sites differ, so in nitrides and carbides a case's mean solution energy has a standard error of about 0.24 eV (34% of its typical size), and its mean barrier one of 0.23 eV (18%). In other hosts those are 0.16 eV (26%) and 0.18 eV (16%)."], "members": [{"member": "amorphous Co₅₀Zr₅₀"}, {"member": "amorphous Co₅₀Ta₅₀"}, {"member": "amorphous Co₅₅W₄₅"}]}, {"quantity": "the mean energy at that hop's top, against the guest's element, in eV", "methods_and_checks": ["Plane-wave PAW DFT, on paths that a learned potential proposed, in cells of 100 to 120 atoms that learned potentials quenched. The other methods are single points on them, and PBEsol's and RPBE's are scaled to their own volumes. This missed its check. In 16 scored cases in glasses of metals alone, the main method's mean barrier was on average 48% from the measured activation energy of diffusion (Hahn et al., 1987; Dörner and Mehrer, 1991; Sharma et al., 1994; Faupel et al., 2003; Rigoni et al., 2024), and too low in all, where our mark was 20%. So these single hops' barriers and rates shouldn't be taken for those of long-range diffusion. Changes between guests in one glass were off by a mean of 0.18 eV, or 65% of their measured size, and 8 of the 8 over 0.3 eV had the right sign. Ag's mean barrier in CuZr was 32% over a doubtful measurement that we had set aside beforehand. No solution energy was checked. Sites differ, so in nitrides and carbides a case's mean solution energy has a standard error of about 0.24 eV (34% of its typical size), and its mean barrier one of 0.23 eV (18%). In other hosts those are 0.16 eV (26%) and 0.18 eV (16%)."], "members": [{"member": "amorphous Co₅₀Zr₅₀"}, {"member": "amorphous Co₅₀Ta₅₀"}, {"member": "amorphous Co₅₅W₄₅"}]}]}